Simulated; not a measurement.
{"formula": "Zn2Si2As3P", "space_group": "C2", "property": "lattice thermal conductivity", "of": {"temperature_K": 300}, "method": {"name": "the phonons' Boltzmann equation with three-phonon, four-phonon and isotope scattering, and wave-like tunnelling between branches, on forces from r²SCAN", "program": "The DFT code, phono3py 4.13 and FourPhonon 1.3, with our own scripts for the force constants", "known_error": "In our test of r²SCAN near 300 K on 44 crystals that are bonded in three dimensions, it lay typically 13% above single crystals' measured values and 50% above polycrystals', and one in ten was off by a factor of 2."}, "notes": ["As and P are ordered here on sites with like surroundings, over which a real sample may mix them at random. The conductivity is the ordered model's. Scattering by disorder is left out, so the disordered alloy's may be several times lower, above all where it mixes unlike masses.", "The conductivity is a mean over directions, for the perfect lattice as it is at 0 K, whether or not that survives to this temperature.", "The force constants were fitted to the forces in 178 randomly displaced supercells, with Born charges found by perturbation theory with r²SCAN.", "The strongest bonds set the cubic forces' share, which says little of a loosely held atom.", "The carriers' medians are weighted by the heat that each mode carries, and that of the free path needn't be the product of the other two. These medians follow whichever modes still carry the heat, so more scattering can raise them.", "Branches are counted from the lowest at each wavevector.", "The phonons' mesh has 1,210 wavevectors, and a listed mode's share of the heat is that of all its equivalent wavevectors together. The modes nearest Γ also stand for the longer waves that the mesh misses, so their shares, and those of the lowest frequencies, depend on the mesh.", "The grains' walls are taken to scatter every phonon. The values by axis within one grain have the bulk crystal's tunnelling.", "An element's sites are numbered in the order in which the structure lists them.", "Wavevectors q are in the reciprocal axes of the conventional cell.", "The remaining notes are on the crystal's structure and ground state.", "The gap in r²SCAN is typically 20 to 30% too narrow, by our tests."], "values": {"conductivity_W_per_m_K": 21, "conductivity_by_axis_W_per_m_K": {"a": 20, "b": 20, "c": 21}, "principal_conductivities_W_per_m_K": [20, 20, 22], "isotopically_pure_conductivity_W_per_m_K": 21, "conductivity_in_100_nm_grains_W_per_m_K": 6.5, "conductivity_by_axis_within_one_100_nm_grain_W_per_m_K": {"a": 6.0, "b": 6.9, "c": 6.7}, "frequency_below_which_heat_is_carried_in_100_nm_grains_cm-1": {"50%": 69, "90%": 160}, "percent_of_heat_by_the_lowest_three_branches_in_100_nm_grains": 68, "lattice_thermal_diffusivity_mm2_per_s": 12, "isochoric_heat_capacity_MJ_per_m3_K": 1.76, "heat_carriers": {"median_free_path_nm": 310, "median_speed_km_per_s": 3.1, "median_lifetime_ps": 94, "percent_of_heat_capacity_that_carries_half_the_heat": 0.59}, "frequency_below_which_heat_is_carried_cm-1": {"50%": 48, "90%": 93}, "percent_of_heat_by_frequency_cm-1": {"0 to 20": 5, "20 to 40": 34, "40 to 60": 31, "60 to 80": 18, "80 to 100": 4, "100 to 120": 2, "120 to 140": 2, "over 140": 5}, "percent_of_heat_by_branch": {"1": 37, "2": 28, "3": 24, "4": 1, "5": 2, "6": 1, "7 to 24": 7}, "modes_that_carry_the_most_heat": [{"branch": 3, "at": "q = (1/5, 0, 0)", "equivalent_wavevectors": 2, "frequency_cm-1": 33, "speed_km_per_s": 5.2, "lifetime_ps": 280, "percent_of_heat": 2.8}, {"branch": 3, "at": "q = (0, 1/11, 0)", "equivalent_wavevectors": 2, "frequency_cm-1": 30, "speed_km_per_s": 5.4, "lifetime_ps": 280, "percent_of_heat": 2.8}, {"branch": 3, "at": "q = (0, 0, 1/11)", "equivalent_wavevectors": 2, "frequency_cm-1": 35, "speed_km_per_s": 5.7, "lifetime_ps": 220, "percent_of_heat": 2.6}, {"branch": 3, "at": "q = (1/5, 0, −1/11)", "equivalent_wavevectors": 2, "frequency_cm-1": 37, "speed_km_per_s": 5.6, "lifetime_ps": 200, "percent_of_heat": 2.3}, {"branch": 1, "at": "q = (0, 0, 1/11)", "equivalent_wavevectors": 2, "frequency_cm-1": 19, "speed_km_per_s": 3.6, "lifetime_ps": 460, "percent_of_heat": 2.1}, {"branch": 1, "at": "q = (0, 1/11, 1/11)", "equivalent_wavevectors": 4, "frequency_cm-1": 24, "speed_km_per_s": 2.8, "lifetime_ps": 410, "percent_of_heat": 2.1}, {"branch": 1, "at": "q = (1/5, 0, −1/11)", "equivalent_wavevectors": 2, "frequency_cm-1": 17, "speed_km_per_s": 3.4, "lifetime_ps": 460, "percent_of_heat": 2.0}, {"branch": 1, "at": "q = (1/5, 0, 0)", "equivalent_wavevectors": 2, "frequency_cm-1": 22, "speed_km_per_s": 3.5, "lifetime_ps": 460, "percent_of_heat": 2.0}], "heat_capacity_weighted_anharmonic_linewidth_percent_of_frequency": 0.65, "cubic_forces_at_classical_thermal_displacements_percent_of_harmonic": 17, "four_phonon_percent_of_heat_carrying_phonons_scattering": 7, "tunnelling_percent_of_conductivity": 0}, "structure": {"cell": {"a": 12.112, "b": 5.557, "c": 5.537, "beta": 116.85}, "sites": [["Zn", "4c", 0.1212, 0, 0.8621], ["Si", "4c", 0.1232, 0.514, 0.3786], ["As", "2a", 0, 0.2726, 0], ["As", "4c", 0.2499, 0.7599, 0.2611], ["P", "2b", 0, 0.74, 0.5]], "relaxed_in": "r²SCAN", "starting_structure": "a calculated one from the Materials Project"}, "ground_state": {"method": "r²SCAN", "program": "dft", "energy_above_hull_meV_per_atom": 4, "magnetic_order": "none"}, "notes_on_the_results": {"notes": ["The direction of the lowest principal value lies 14° from a.", "The conductivity would be 8% higher without four-phonon scattering, and 1% lower in the relaxation-time approximation.", "Our own correction for the longest sound waves, which phono3py's mesh samples poorly, gives 15% of the conductivity.", "By the fitted force constants, the lowest optical mode at Γ is 86 cm⁻¹, with 54% of its kinetic energy on Zn and 38% on As (23% on As2 and 15% on As1); and the lowest mode of the waves that double the cell, at q = (1/2, 1/2, 1/2), is 68 cm⁻¹, with 49% of its kinetic energy on Zn and 46% on As (29% on As2 and 17% on As1).", "A separate calculation of its harmonic spectrum, by frozen waves, found no imaginary mode at its own wavevectors."]}, "run_times": {"this_property": ["Drawing of randomly displaced supercells: 1 s on 4 vCPUs (AMD EPYC).", "r²SCAN single point, 106 runs: from 16 s (24 atoms, 9 k-points) to 50 s (40 atoms, 2×2×2 k-mesh) on 4 vCPUs (AMD EPYC), summing to 49 min.", "r²SCAN single point, 76 runs: from 9 s (40 atoms, 12 k-points) to 25 s (40 atoms, 3×3×3 k-mesh) on 16 vCPUs (AMD EPYC), summing to 17 min.", "r²SCAN DFPT permittivity and Born charges with their ground state (8 atoms, 128 k-points, 9×9×9 k-mesh for the density and further k-points of its own for the field's response): 89 s on 16 vCPUs (AMD EPYC).", "phono3py and FourPhonon, phonon Boltzmann transport with three-phonon scattering and randomly sampled four-phonon processes, after a fit of force constants to given forces (8 atoms, 1,210 three-phonon q-points): 5.0 min on 16 vCPUs (AMD EPYC).", "Together these used 9.4 vCPU-hours."]}}